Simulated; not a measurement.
{"formula": "UB12H12", "space_group": "P31c", "property": "refractive index and optical absorption", "method": {"name": "r²SCAN by independent particles, moved to HSE06's gap, without excitons, local fields, phonons or spin–orbit coupling", "program": "dft", "known_error": "We have no test on magnets, and in our tests on 54 other crystals with direct gaps over 1.2 eV, it missed the refractive index measured below the gap by 3% on average."}, "notes": ["In a magnet one shift for all transitions is crude, and those within an ion's own shell, which colour many such crystals, are missing. With uranium, spin–orbit coupling could lower the edge by anything from almost nothing to about 1.2 eV, and no value from this spectrum is corrected for that. If p, d or f levels of uranium form a band edge, spin–orbit coupling mixes them, which can brighten a weak or forbidden transition, though not one that parity forbids. r²SCAN misplaces the f levels of uranium, so the transitions from or to them are unreliable.", "Spin–orbit coupling, which is left out, splits a partly filled f shell, and may change the gap and this spectrum markedly.", "The onsets share the error of HSE06's gap. We have no test on such magnets, and in our tests on four magnetic dioxides of actinides HSE06 missed the measured gap by 0.3 eV on average.", "The remaining notes are on the crystal's structure and ground state.", "A partly filled 5f shell has several states in r²SCAN, and a calculation can end in one that is up to 0.1 eV per atom above the lowest, with another gap and another ranking of the magnetic orders.", "The ground state's moments on uranium are the spins alone, without the orbital moments that spin–orbit coupling brings. The real moments on uranium, and their order, may be quite different, or they may vanish.", "r²SCAN puts the filled 5f levels of uranium too high and the empty ones too low, so the real gap may be much wider than r²SCAN's.", "With spin–orbit coupling a gap in r²SCAN is usually too narrow, so it needn't be nearer the real one than the gap without.", "r²SCAN can choose the wrong magnetic order, or give one to a crystal that really has none."], "structure": {"cell": {"a": 6.894, "c": 11.209}, "sites": [["U", "2b", "1/3", "2/3", -0.0037], ["B", "6c", 0.0668, 0.468, 0.3406], ["B", "6c", 0.1322, 0.7329, 0.3976], ["B", "6c", 0.1686, 0.5421, 0.4874], ["B", "6c", 0.211, 0.7096, 0.2495], ["H", "6c", 0.0097, 0.7881, 0.9217], ["H", "6c", 0.0538, 0.4517, 0.5732], ["H", "6c", 0.1238, 0.7415, 0.1642], ["H", "6c", 0.1229, 0.4518, 0.8155]], "relaxed_in": "r²SCAN", "starting_structure": "a guess, made by putting other elements into another crystal's structure, and relaxing or resizing it with learned potentials"}, "values": {"refractive_index_at_long_wavelengths": 2.21, "electronic_permittivity": 4.89, "refractive_index_at_589_nm": 1.84, "refractive_index_at_589_nm_by_polarisation": {"across c": 1.61, "along c": 2.24}, "birefringence_at_long_wavelengths": 0.009, "birefringence_at_589_nm": 0.633, "abbe_number": null, "onset_of_direct_absorption_at_1_per_μm_eV": 1.57, "onset_above_band_gap_eV": 0.07, "onset_of_direct_absorption_at_10_per_μm_eV": 1.58, "direct_absorption_at_589_nm_per_μm": 22, "efficiency_of_an_ideal_solar_cell_0.5_μm_thick_by_direct_absorption_percent": 29.5}, "ground_state": {"method": "r²SCAN", "program": "dft", "energy_above_hull_meV_per_atom": 0, "magnetic_order": "antiferromagnetic"}, "notes_on_the_results": {"notes": ["Every transition is moved up by 0.69 eV, which makes the least direct gap 1.57 eV, as in HSE06. The band gap in HSE06 is 1.50 eV, and without phonons nothing is absorbed between the two.", "The transition across r²SCAN's least direct gap, at L, is forbidden or nearly so: its Kane energy 2|p|²/m is under 0.01 eV. No transition at that point up to 3.0 eV higher has a mean Kane energy of 1 eV. But absorption is strong just above that gap, so the transition across the least direct gap doesn't describe the edge.", "Up to 9 eV, the mean ε₂, smoothed by 0.1 eV, has peaks of 4.6 at 1.8 eV and 7.4 at 7.6 eV.", "Light of 589 nm lies above the direct gap, so the index there is the real part of a complex one, which we haven't tested and which can change fast with the wavelength. The mean index doesn't rise from 656 nm to 486, where it is 2.15 and 1.77, so it has no Abbe number.", "Sunlight (AM1.5G) offers 28.9 mA/cm² above the band gap of 1.50 eV, of which a film 500 nm thick on a mirror, with no reflection at its front, absorbs 26.7 by direct transitions. With only the radiative loss of a perfect absorber with that gap, a film's efficiency would be 29.5%."]}, "run_times": {"this_property": ["HSE06 single point with band energies, 2 runs (50 atoms, 18 k-points, bands at 5 k-points, spin-polarised): 5.0 min each on 16 vCPUs (AMD EPYC).", "PBEsol+U single point, 2 runs (50 atoms, 12 k-points, spin-polarised): 26 to 45 s each on 4 vCPUs (Intel Xeon).", "PBEsol+U search for the lowest filling of the orbitals (50 atoms, 12 k-points, spin-polarised, light settings): 31 s on 4 vCPUs (Intel Xeon).", "r²SCAN single point with independent-particle optics, 2 runs (50 atoms, 144 k-points, spin-polarised): 68 s (1 k-point for the optics, 84 empty bands) and 32 min (140 empty bands, k·p interpolation between the k-points) on 16 vCPUs (AMD EPYC).", "Together these used 12 vCPU-hours."]}}